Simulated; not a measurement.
{"formula": "In2Ga3As3S3", "space_group": "Pmm2", "property": "band gap", "method": {"name": "HSE06, without phonons or spin–orbit coupling, but for the values that name the coupling", "program": "dft", "known_error": "In our tests on 150 semiconductors to which it gave 1 to 4 eV, HSE06 missed the measured gap by 0.3 eV on average, and was up to about 1 eV too narrow in ionic ones."}, "structure": {"cell": {"a": 3.981, "b": 12.082, "c": 5.595}, "sites": [["In", "2g", 0, 0.3412, 0], ["Ga", "1a", 0, 0, 0.0314], ["Ga", "2h", 0.5, 0.1656, 0.5267], ["As", "1c", 0.5, 0, 0.7796], ["As", "2g", 0, 0.1656, 0.2763], ["S", "1b", 0, 0.5, 0.2558], ["S", "2h", 0.5, 0.3339, 0.7208]], "relaxed_in": "r²SCAN+rVV10", "starting_structure": "a calculated one, made by putting other elements into a structure from the Materials Project or the Crystallography Open Database and relaxing it with the learned potential PET-OMat"}, "values": {"band_gap_eV": 1.72, "gap_type": "direct", "valence_top_at": "Γ", "conduction_bottom_at": "Γ", "least_direct_gap_eV": 1.72, "band_gap_with_spin_orbit_eV": 1.71}, "ground_state": {"method": "r²SCAN+rVV10", "program": "dft", "energy_above_hull_meV_per_atom": 35, "band_gap_eV": 1.26, "magnetic_order": "none"}, "notes_on_the_results": {"notes": ["The gap with spin–orbit coupling is HSE06's, less the 0.01 eV that the coupling takes from the gap in r²SCAN on this structure."]}, "run_times": {"this_property": ["HSE06 single point with band energies (11 atoms, 64 k-points, bands at 3 k-points): 28 s on 16 vCPUs (AMD EPYC).", "r²SCAN single point, 2 runs (11 atoms): 9 s (32 k-points) and 29 s (140 k-points) on 4 vCPUs (AMD EPYC).", "r²SCAN single point with band energies (11 atoms, 32 k-points, bands at 80 k-points): 11 s on 16 vCPUs (AMD EPYC).", "r²SCAN single point with band energies (11 atoms, 32 k-points, bands at 11 k-points): 15 s on 4 vCPUs (AMD EPYC).", "r²SCAN+SOC single point with band energies (11 atoms, 32 k-points, with a search for the band edges over many further k-points): 67 s on 16 vCPUs (AMD EPYC).", "Together these used 32 vCPU-minutes.", "Of these, the runs added for a study of the band edges with spin–orbit coupling (methods run: r²SCAN, r²SCAN+SOC) used 24 vCPU-minutes.", "A calculation may also rest on runs that weren't added for it."]}}